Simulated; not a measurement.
{"property": "core-level binding energies and their shifts (XPS)", "surface": "Ru(0001), with a quarter layer of O in hcp hollows (2×2)", "species": "SnCl4 (tin tetrachloride), after a reaction on the surface. It is split into Cl3Sn (bonded to the surface's O and Ru) and Cl (bonded to the surface's Ru). Within the adsorbate 1 Sn–Cl bond opened.", "structure_from": "r²SCAN+rVV10 in our DFT code relaxed it, after a search with a learned potential. That search was for the whole adsorbate and met this product on the way, so other products may lie lower, and the barrier to it wasn't calculated. In that functional it lies at -3.99 eV from the clean slab and the free adsorbate.", "series": ["Core levels of the products of the adsorption of the compounds MCl4 on Ru(0001), with a quarter layer of O in hcp hollows (2×2), changing the central atom M", "Core levels of the products of the adsorption of SnCl4 on the metals, nitrides and oxides that meet in selective deposition, changing the surface", "Core levels of the products of the adsorption of SnCl4 on Ru(0001), changing how the surface is ended"], "slab": "The slab was cut from the bulk crystal, with 4 atomic layers. The lowest 2 are held at the bulk's places. Here its cell has 64 Ru, 4 O, Sn and 4 Cl in all, on 1.01 nm², which makes 0.99 of the added species per nm².", "definition": "A binding energy is the energy that takes one electron out of that atom's core shell, with the other electrons relaxed and the nuclei held, as in the main line of an X-ray photoelectron spectrum (XPS). It counts from the Fermi level. For a shift from a gas, the clean face's work function is added. A shift is this line less the other, so that a positive one is a higher binding energy. Its initial-state part is the change in the depth of the shell's Kohn–Sham level without a hole, and its final-state part is the rest, which is negative where the hole is better screened. Satellites, multiplets and vibrations are left out.", "method": "Plane-wave PAW DFT in VASP 6.6.1, in r²SCAN, RPBE and PBEsol, all on that one structure, with a cutoff of 450 eV, real-space projectors, Gaussian smearing of 0.15 eV, a shifted 3×3 mesh, and the Coulomb kernel cut off across the vacuum. The PAW files are Ru, O, Sn_d and Cl_GW. Each energy is the difference of two self-consistent total energies, with and without the hole (ΔSCF). The hole is spherical and has no spin, and the rest of the core is frozen. The runs have no spin. The electron goes to the Fermi level. Our own classical correction, for a charge and its mirror image with the calculated dipole, takes out the repulsion of the hole's periodic images. Charges are Bader's, from critic2, and count the hole's own. They're only a rough guide to a shift, since a hole makes its atom's basin swell, and the border between two atoms of one element moves easily. So a species' gain of Bader electrons overstates what the hole draws from the slab, most of all where its atom is bonded to the surface. A bond here is a distance within about 0.4 Å of the sum of two covalent radii.", "scale": "The calculation gives only differences, so each functional is made to match one measured line of each element, which no shift depends on: Sn 3d5/2 at 484.9 eV from the Fermi level in white tin (as given by the X-Ray Data Booklet); Cl 2p3/2 at 207.39 eV in HCl gas (as given by Beach, 1985); Ru 3d5/2 at 280 eV from the Fermi level in ruthenium (as given by the X-Ray Data Booklet); O 1s at 539.9 eV in H2O gas (as given by Ozaki et al., 2016).", "known_errors": "Our lab check was on faces of metals, clean and with atoms or small molecules. r²SCAN missed 19 measured shifts of the substrate's own top atoms by 0.07 eV on average, or 20% of their mean size (RPBE by 0.06 eV and PBEsol by 0.06 eV), and by 0.1 at most, and had the right sign in 15 of the 15 of 0.2 eV or more. It missed 34 binding energies by 0.20 eV on average, or 0.05% (RPBE by 0.26 eV and PBEsol by 0.27 eV), and by 0.7 at most. In a change of those from one species or surface to another it missed by 0.29 eV, or 23% of the changes' mean size. That met our own marks. It had no case like this one, with such a species on this sort of substrate, so these values' errors may be larger. The scale of Sn is set in a metallic crystal, and carries over to other materials less well. On such scales r²SCAN's binding energies of gases were off from measurements by -0.1 to +0.1 eV for Sn, -1.2 to -0.3 eV for Ti, -1.1 to -0.3 eV for Cr, +0.3 to +0.4 eV for Fe and +0.2 to +0.9 eV for Co (at most 0.3%), and no other element was tested. A distance between such a line and another element's has that error too, and shifts between like compounds should be surer. On the molecules by which we chose the PAW files, r²SCAN's shifts differed on average from those of all-electron PySCF, whose whole core relaxes, by 0.03 eV for Sn (1%; 5 molecules; 0.17 eV in the final-state part alone), 0.09 eV for Cl (3%; 7 molecules; 0.03 eV in the final-state part alone), 0.34 eV for Ru (5%; 3 molecules; 0.07 eV in the final-state part alone) and 0.03 eV for O (2%; 8 molecules; 0.05 eV in the final-state part alone). In tests on Al, Cu or Ru, a line moved by 0.02 eV on average and 0.07 at most with the holes twice as far apart, at the same coverage (6 holes, in PBEsol); by 0.01 eV on average and 0.02 at most with a finer k-mesh (6 holes, in PBEsol); by 0.04 eV on average and 0.14 at most with a cutoff of 600 eV and exact projectors (6 holes, in r²SCAN). At the top of a tall species the holes' distance moved one by 0.11 eV. No thicker slab of a metal was tested. No shift of a surface species from a free molecule was checked against measurements, and such a one also has the error of the face's vacuum level. The lines are for this coverage, and include the field of the species in the other cells. In three PBEsol tests outside metals, a quarter of the coverage moved a line by 0.14 to 0.37 eV, or 14 to 27% of the species' change to the vacuum level. A line also depends on its structure: bonds 0.02 Å shorter moved one molecule's Hf 4f by 0.22 eV.", "substrate": {"about": "Its own lines are of a hole in a supercell of 96 atoms of the bulk crystal, at the slab's calculated lattice. The scales' crystals have lattices of their own, so even a pure metal's line can differ a little from the one that sets its scale.", "binding_energy_eV": {"Ru 3d5/2": {"r²SCAN": 279.99, "RPBE": 280.0, "PBEsol": 279.99}}, "clean_face's_work_function_eV": {"r²SCAN": 5.21, "RPBE": 5.02, "PBEsol": 5.3}, "work_function_with_the_species_in_r²SCAN_eV": 4.89}, "lines": [{"line": "Sn 3d5/2", "atom": "Sn1", "which_is": "Sn, bonded to O of the surface", "atoms_like_it_with_itself": 1, "bond_lengths_ang": {"surface O": [2.06]}, "height_over_the_clean_face's_outermost_heavy_atom_ang": 2.0, "binding_energy_eV": {"r²SCAN": 486.64, "RPBE": 486.49, "PBEsol": 486.42}, "shifts": [{"from": "free SnCl4's Sn bonded to 4 Cl", "eV": {"r²SCAN": -3.14, "RPBE": -3.16, "PBEsol": -3.0}, "initial-state_part_in_r²SCAN_eV": -0.72, "final-state_part_in_r²SCAN_eV": -2.42}], "in_r²SCAN": {"bader_charge_without_and_with_the_hole_e": [1.32, 1.36], "species'_gain_of_bader_electrons_with_the_hole": 0.84, "correction_for_the_hole's_images_already_included_eV": -0.01}}, {"line": "Cl 2p3/2", "atom": "Cl2", "which_is": "Cl, bonded to 3 Ru of the surface", "atoms_like_it_with_itself": 1, "bond_lengths_ang": {"surface Ru": [2.46, 2.51, 2.51]}, "height_over_the_clean_face's_outermost_heavy_atom_ang": 0.8, "binding_energy_eV": {"r²SCAN": 198.45, "RPBE": 198.54, "PBEsol": 198.61}, "shifts": [{"from": "free SnCl4's Cl bonded to Sn", "eV": {"r²SCAN": -2.62, "RPBE": -2.6, "PBEsol": -2.36}, "initial-state_part_in_r²SCAN_eV": 0.43, "final-state_part_in_r²SCAN_eV": -3.05}], "in_r²SCAN": {"bader_charge_without_and_with_the_hole_e": [-0.42, 0.0], "species'_gain_of_bader_electrons_with_the_hole": 0.63, "correction_for_the_hole's_images_already_included_eV": -0.01}}, {"line": "Cl 2p3/2", "atom": "Cl3", "which_is": "Cl, bonded to Ru of the surface", "atoms_like_it_with_itself": 3, "bond_lengths_ang": {"surface Ru": [2.46]}, "height_over_the_clean_face's_outermost_heavy_atom_ang": 1.3, "binding_energy_eV": {"r²SCAN": 197.92, "RPBE": 198.0, "PBEsol": 198.03}, "shifts": [{"from": "free SnCl4's Cl bonded to Sn", "eV": {"r²SCAN": -3.14, "RPBE": -3.14, "PBEsol": -2.94}, "initial-state_part_in_r²SCAN_eV": -0.47, "final-state_part_in_r²SCAN_eV": -2.67}], "in_r²SCAN": {"bader_charge_without_and_with_the_hole_e": [-0.58, -0.02], "species'_gain_of_bader_electrons_with_the_hole": 0.54, "correction_for_the_hole's_images_already_included_eV": -0.02}}, {"line": "Ru 3d5/2", "atom": "Ru4", "which_is": "surface Ru bonded to O and 9 Ru, and to Cl of the species", "atoms_like_it_with_itself": 2, "bond_lengths_ang": {"O": [2.02], "Ru": "2.55 to 2.86", "species Cl": [2.51]}, "height_over_the_clean_face's_outermost_heavy_atom_ang": -1.1, "binding_energy_eV": {"r²SCAN": 280.14, "RPBE": 280.13, "PBEsol": 280.14}, "shifts": [{"from": "the substrate's own line", "eV": {"r²SCAN": 0.15, "RPBE": 0.13, "PBEsol": 0.14}, "initial-state_part_in_r²SCAN_eV": 0.21, "final-state_part_in_r²SCAN_eV": -0.06}], "in_r²SCAN": {"bader_charge_without_and_with_the_hole_e": [0.35, 0.02], "correction_for_the_hole's_images_already_included_eV": 0.0}}, {"line": "O 1s", "atom": "O5", "which_is": "surface O bonded to 3 Ru, and to Sn of the species", "atoms_like_it_with_itself": 1, "bond_lengths_ang": {"Ru": [2.05, 2.06, 2.06], "species Sn": [2.06]}, "height_over_the_clean_face's_outermost_heavy_atom_ang": 0.0, "binding_energy_eV": {"r²SCAN": 530.86, "RPBE": 530.89, "PBEsol": 531.14}, "in_r²SCAN": {"bader_charge_without_and_with_the_hole_e": [-1.08, -0.75], "correction_for_the_hole's_images_already_included_eV": -0.01}}, {"line": "Ru 3d5/2", "atom": "Ru6", "which_is": "surface Ru bonded to 9 Ru, and to Cl of the species", "atoms_like_it_with_itself": 4, "bond_lengths_ang": {"Ru": "2.58 to 2.73", "species Cl": [2.46]}, "height_over_the_clean_face's_outermost_heavy_atom_ang": -1.2, "binding_energy_eV": {"r²SCAN": 279.67, "RPBE": 279.71, "PBEsol": 279.74}, "shifts": [{"from": "the substrate's own line", "eV": {"r²SCAN": -0.32, "RPBE": -0.29, "PBEsol": -0.26}, "initial-state_part_in_r²SCAN_eV": -0.29, "final-state_part_in_r²SCAN_eV": -0.03}], "in_r²SCAN": {"bader_charge_without_and_with_the_hole_e": [0.13, -0.17], "range_of_the_like_atoms'_initial-state_shifts_from_this_one_eV": [-0.04, 0.02], "correction_for_the_hole's_images_already_included_eV": 0.0}}], "agreement_of_the_functionals": {"shifts_whose_sign_they_agree_on": 5, "shifts_whose_sign_they_disagree_on": 0, "their_mean_span": "0.14 eV, or 8% of the shifts' mean size"}, "clean_face's_top_atoms'_binding_energies_in_r²SCAN_eV": ["O bonded to 3 Ru, 0.0 Å deep: 530.12", "Ru bonded to O and 9 Ru, 1.1 Å deep: 280.10", "Ru bonded to 9 Ru, 1.2 Å deep: 279.49", "Ru bonded to 12 Ru, 3.2 Å deep: 280.20"], "structure": {"about": "In Å, with z along the outward normal. The atoms with lines are numbered, and the rest of the species and the slab's nearest atoms follow.", "cell_ang": [[10.788, 0.0, 0.0], [-5.394, 9.343, 0.0], [0.0, 0.0, 20.0]], "atoms": ["Sn1 0.00 0.00 0.00", "Cl2 4.15 -2.40 -1.22", "Cl3 0.01 -2.71 -0.79", "Ru4 3.98 -0.81 -3.16", "O5 -0.01 0.01 -2.06", "Ru6 -2.68 1.55 -3.23", "Cl 2.35 1.35 -0.79", "Cl -2.36 1.37 -0.79", "O 5.45 0.07 -2.10", "Ru 1.42 -0.82 -3.27", "Ru 0.00 1.68 -3.25", "Ru -1.46 -0.84 -3.25", "Ru 2.65 1.55 -3.22", "Ru 5.37 -3.10 -3.24", "Ru -0.01 -3.07 -3.22", "Ru 2.69 -3.04 -3.16", "Ru -1.35 2.35 -5.29", "Ru -2.71 -0.01 -5.29", "Ru 2.71 0.00 -5.29", "Ru -4.07 2.35 -5.27", "Ru 4.01 -2.32 -5.29", "Ru -1.27 3.84 -3.21", "Ru -3.96 -0.82 -3.21", "Ru 5.38 0.01 -5.33", "Ru -5.40 1.68 -3.21", "Ru -4.15 3.84 -3.21", "O -2.73 4.58 -2.10", "Ru 0.00 0.00 -5.34", "O 8.07 -4.66 -2.07"]}, "run_times": ["the ground state of a slab in VASP, in PBEsol and then RPBE and then r²SCAN (73 atoms): 1,628 s on 16 vCPUs (AMD EPYC).", "a core hole of a slab in VASP, in PBEsol and then RPBE and then r²SCAN, 6 runs (73 atoms): 1,393 to 2,097 s each on 16 vCPUs (AMD EPYC)."]}